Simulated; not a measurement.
{"formula": "Y6Ga2S", "space_group": "P2_1/c", "property": "orbital make-up of the electronic states", "method": {"name": "r²SCAN, with Löwdin's projections of the states", "program": "our DFT code", "known_error": "In our tests on 61 crystals, our DFT code and VASP agreed within 0.05 eV on a centre and 1 point on a share nine times in ten, but another choice of orbitals often changes a share by 10 to 60% of itself, and typically moves a centre by 0.1 eV, or by 0.3 for an early metal's d and 0.7 for a metal's p."}, "notes": ["Our DFT code projects the states on free atoms' orbitals, made orthogonal by Löwdin's method, and our own script averages over energy, so counts and shares are approximate.", "A shell's centre is the mean energy of the middle 80% of its filled states, over all its element's atoms, and its marks are the means around their 10% and 90% points. Its count includes its share of the bonds, so a formally empty shell has one too.", "Energies are from the Fermi level, and states are counted down to −17 eV. A shell may have gaps between its marks, so its centre is a mean and needn't be a level. Weight in a distant band can pull a mark far out, and the centre too.", "Densities of states are of both spins, and are converged to about 5%, except beside narrow peaks and in dips. Those at the Fermi level are averaged over about 0.1 eV, so beside a steep edge they take in its tail.", "The rest of the states lies in shells that aren't named, such as most elements' outer s, or in no orbital, as between the atoms. Most metals' empty p shells aren't projected on, so their neighbours' counts and shares take in part of that weight.", "The d shell of Y is wide enough to take in part of the neighbours' states, so its weight in the filled states and at the Fermi level can be too high.", "The remaining notes are on the crystal's structure and ground state.", "r²SCAN can give a metal moments that are too large, or that the real one lacks, and can choose the wrong order."], "caution": "The crystal's structure or ground state is in some doubt; see the notes after the results.", "structure": {"cell": {"a": 6.463, "b": 7.726, "c": 11.81, "beta": 124.21}, "sites": [["Y", "4e", 0.0932, 0.1754, 0.4367], ["Y", "4e", 0.2766, 0.6847, 0.4349], ["Y", "4e", 0.3986, 0.039, 0.2613], ["Ga", "4e", 0.1966, 0.1155, 0.756], ["S", "2a", 0, 0, 0]], "relaxed_in": "r²SCAN", "starting_structure": "a calculated one from the Alexandria database"}, "values": {"filled_shells": {"Y 4d": {"electrons_per_atom": 2.0, "centre_eV": -1.63, "lower_mark_eV": -5.6, "upper_mark_eV": -0.3}, "Ga 4s": {"electrons_per_atom": 1.2, "centre_eV": -6.16, "lower_mark_eV": -6.7, "upper_mark_eV": -4.3}, "Ga 4p": {"electrons_per_atom": 2.7, "centre_eV": -1.45, "lower_mark_eV": -2.8, "upper_mark_eV": -0.6}, "S 3p": {"electrons_per_atom": 4.6, "centre_eV": -5.1, "lower_mark_eV": -5.6, "upper_mark_eV": -3.8}}, "states_at_the_fermi_level_per_eV_per_atom": 0.44, "mean_states_per_eV_per_atom_in_ranges_from_the_fermi_level": {"−1.5 to 0 eV": 0.84, "−0.3 to 0 eV": 0.49, "0 to 0.3 eV": 0.68, "0 to 1.5 eV": 0.85}, "shares_at_the_fermi_level_percent": {"Y 4d": 81, "Ga 4p": 9, "S 3p": 1, "Ga 4s": 1, "the rest": 9}, "states_at_the_fermi_level_per_eV_per_atom_of_its_element": {"Y 4d": 0.53, "Ga 4s": 0.01, "Ga 4p": 0.18, "S 3p": 0.029}}, "ground_state": {"method": "r²SCAN", "program": "our DFT code", "energy_above_hull_meV_per_atom": 18, "magnetic_order": "ferromagnetic", "kind_of_order_is_decided_in_this_method": false}, "notes_on_the_results": {"notes": ["Within 1.5 eV of the Fermi level the density of states, per eV and atom and averaged over about 0.1 eV, is highest (1.37) at −0.75 eV. It stays above half of that from −1.38 to −0.43 eV. Within 1.5 eV of the Fermi level it is lowest (0.42) at −0.05 eV.", "The remaining notes are on the crystal's structure and ground state.", "The magnetic order is undecided, since the lowest states are too close to rank with confidence.", "In its magnetic order, a distortion strains the crystal by up to 0.3% and shifts atoms by up to 0.06 Å, which is averaged out in the structure that is given."]}, "run_times": {"this_property": ["Our DFT code, r²SCAN single point with density of states (18 atoms, 120 k-points, 630-point k-mesh for the density of states, spin-polarised): 12 min on 16 vCPUs (AMD EPYC)."]}}